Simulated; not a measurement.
{"formula": "Fr2NaBiBr6", "space_group": "Fm-3m", "property": "electric field gradients and quadrupole couplings", "method": {"name": "r²SCAN+rVV10", "program": "dft", "known_error": "In our tests on 74 crystals, 83 quadrupole couplings of various elements lay typically 10% from the measured ones, and within 25% four times in five, though small ones can be far off."}, "notes": ["The gradients are for atoms at rest. Vzz is the tensor's principal value of largest size. A coupling is the size of eQVzz/h, for the isotope's tabulated quadrupole moment Q (Stone, IAEA, INDC(NDS)-0833, 2021).", "Spin–orbit coupling is left out, which can move the gradients at and beside Bi. In our tests it moved some heavy elements' by next to nothing, and Bi's in Bi₂Se₃ by over half.", "The remaining notes are on the crystal's structure and ground state.", "Nearly all the compounds of Fr from which the hull is built are copies of like elements' compounds, so a missing competing phase is likelier than usual.", "Without spin–orbit coupling, the gap in r²SCAN+rVV10 of a compound of Pb, Bi or Po can be far wider than the real one, as it is in PbTe and Bi₂Te₃.", "With spin–orbit coupling a gap in r²SCAN+rVV10 is usually too narrow, so it needn't be nearer the real one than the gap without."], "structure": {"cell": {"a": 11.373}, "sites": [["Fr", "8c", 0.25, 0.25, 0.25], ["Na", "4a", 0, 0, 0], ["Bi", "4b", 0.5, 0.5, 0.5], ["Br", "24e", 0.2505, 0, 0]], "relaxed_in": "r²SCAN+rVV10", "starting_structure": "a guess, made by putting other elements into another crystal's structure, with its cell estimated from like compounds, by learned potentials and a fit to DFT's volumes"}, "values": {"sites": {"Fr": {"Vzz_1e21_V_per_m2": 0.0}, "Na": {"Vzz_1e21_V_per_m2": 0.0}, "Bi": {"Vzz_1e21_V_per_m2": 0.0}, "Br": {"Vzz_1e21_V_per_m2": 21.2, "asymmetry": 0.0, "Vzz_axis": "along ⟨100⟩ (along its bonds to Bi and Na)", "isotope": "79Br", "quadrupole_coupling_size_MHz": 158, "highest_NQR_line_MHz": 79.0}}}, "ground_state": {"method": "r²SCAN+rVV10", "program": "dft", "energy_above_hull_meV_per_atom": 1, "magnetic_order": "none"}, "notes_on_the_results": {"notes": ["Among the atoms of Br, Vzz lies along 3 different directions.", "By Löwdin's projections, Br's p orbital along the axis of Vzz holds 1.70 electrons, and the two across it 1.94 each on average. These counts move charge from anions to cations, so they compare only between sites with like neighbours, and to about 0.03 electron. In our tests such counts followed large changes of a gradient, but not always those of about 10%."]}, "run_times": {"this_property": ["r²SCAN+rVV10 single point with electric field gradients (10 atoms, 5×5×5 k-mesh): 21 s on 4 vCPUs (Intel Xeon).", "r²SCAN+rVV10 single point (10 atoms, 5×5×5 k-mesh): 22 s on 4 vCPUs (Intel Xeon).", "Together these used 2.9 vCPU-minutes."]}}